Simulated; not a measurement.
{"formula": "CaZnPI", "space_group": "R-3m", "property": "relaxed structure and formation energy", "method": {"name": "r²SCAN+rVV10", "program": "dft", "known_error": "On layered crystals in our tests, it missed measured formation enthalpies by 0.08 eV per atom and volumes by 1.9% on average. Its competing phases and elements may have used any of our builds. Put on one zero, their energies agreed within 0.13 meV per atom in nine of ten, but about one magnetic run in fifty ended in another state."}, "notes": ["The values with spin–orbit coupling rest on a further run, with no atom moved. All the others leave it out.", "The hull is built from a list of measured and predicted phases of these elements, in the same method. Most of those were relaxed by a learned potential and then loosely by DFT, which in a few left the potential's cell as it was.", "Our list of phases has no other structure of this formula, so none was compared.", "The gap in r²SCAN+rVV10 is typically 20 to 30% too narrow, by our tests."], "values": {"formation_energy_eV_per_atom": -1.182, "energy_above_hull_meV_per_atom": 38, "cohesive_energy_eV_per_atom": 3.41, "band_gap_eV": 1.4, "gap_is_direct": true, "least_direct_gap_eV": 1.4, "density_g_per_cm3": 4.25, "volume_Å3_per_atom": 25.72, "magnetic_order": "none", "formation_energy_with_spin_orbit_eV_per_atom": -1.175, "band_gap_with_spin_orbit_eV": 1.32, "least_direct_gap_with_spin_orbit_eV": 1.32, "dimensions_of_bonding": 2, "is_polar": false, "nearest_neighbours_Å": {"Zn–P": 2.47, "Ca–P": 2.95, "Ca–I": 3.06}, "neighbours": {"Ca": "3 P at 2.95 Å and 3 I at 3.06 Å [CaP₃I₃ octahedron, angles 84 to 94°]", "Zn": "4 P (3 at 2.47 and 1 at 2.49 Å) and 3 Zn at 2.98 Å [ZnP₄ tetrahedron, angles 106 to 112°]", "P": "4 Zn (3 at 2.47 and 1 at 2.49 Å) and 3 Ca at 2.95 Å", "I": "3 Ca at 3.06 Å"}, "shortest_distances_of_other_pairs_Å": {"Ca–Zn": 3.41}, "lowest_mixture_of_other_formulas": [{"formula": "CaZn2P2", "space_group": "P-3m1", "share_of_atoms": 0.625, "formation_energy_eV_per_atom": -0.844, "structure_is_from": "the Materials Project"}, {"formula": "CaI2", "space_group": "P-3m1", "share_of_atoms": 0.375, "formation_energy_eV_per_atom": -1.849, "structure_is_from": "the Materials Project"}], "energy_above_that_mixture_meV_per_atom": 38}, "structure": {"cell": {"a": 4.109, "c": 42.222}, "sites": [["Ca", "6c", 0, 0, 0.0792], ["Zn", "6c", 0, 0, 0.3121], ["P", "6c", 0, 0, 0.371], ["I", "6c", 0, 0, 0.2083]], "relaxed_in": "r²SCAN+rVV10", "before_relaxation": {"source": "a calculated one from the Alexandria database", "space_group": "R-3m", "cell": {"a": 4.159, "c": 44.423}, "sites": [["Ca", "6c", 0, 0, 0.0758], ["Zn", "6c", 0, 0, 0.3129], ["P", "6c", 0, 0, 0.3695], ["I", "6c", 0, 0, 0.2139]]}}, "notes_on_the_results": {"notes": ["DFT reaches this structure both by itself and after a learned potential has taken the relaxation's first steps. No distortion of lower symmetry was looked for, except any that an order of spins or orbitals brings, so the crystal may be unstable against one.", "Through its 3 P and 3 I, Ca shares edges with 6 Ca and 3 Zn, and corners with 6 Zn. Through its 4 P, Zn shares edges with 3 Ca and 3 Zn, and corners with 6 Ca and 6 Zn (Zn–P–Zn 112°).", "The strongest bonds, judged by their lengths, form layers, and the shortest contact between those is I–I at 4.24 Å.", "The formation energy is relative to fcc Ca, hcp Zn, black P (measured enthalpies usually start from red P or else from white P, which lies higher) and solid I₂.", "No moments survive from a start with parallel spins.", "The band gap is direct, at Γ. The conduction bands are as low at the zone-boundary point k = (0, 0, 1.5), to within 0.01 eV. Here k is in the reciprocal axes of the conventional cell."]}, "run_times": {"relaxation_and_ground_state": ["The learned potential PET-MAD, first guess at the structure, which DFT may not use (8 atoms): 11 s on 4 vCPUs (AMD EPYC).", "r²SCAN+rVV10 single point, 3 runs (8 atoms): from 4 s (49 k-points) to 17 s (64 k-points, spin-polarised) on 4 vCPUs, summing to 26 s.", "r²SCAN+rVV10 relaxation, 3 runs (8 atoms): from 10 s (49 k-points, 4 steps) to 15 s (64 k-points, 6 steps) on 4 vCPUs (Intel Xeon), summing to 36 s.", "r²SCAN+rVV10 relaxation (8 atoms, 196 k-points, 2 steps): 6 s on 16 vCPUs (Intel Xeon).", "r²SCAN+rVV10 single point with band energies, 2 runs (8 atoms, 64 k-points): 5 s (bands at 8 k-points) and 14 s (bands at 41 k-points) on 4 vCPUs (Intel Xeon).", "r²SCAN+rVV10+SOC single point with band energies (8 atoms, 49 k-points, bands at 6 k-points): 9 s on 16 vCPUs (Intel Xeon).", "Together these used 10 vCPU-minutes."]}}